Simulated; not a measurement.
{"formula": "C16H16Au2Cl4CuN10", "space_group": "C2/m", "property": "effective masses", "method": {"name": "r²SCAN+rVV10 without spin–orbit coupling or phonons, as the bare bands' conductivity masses, averaged over each edge's carriers at 300 K", "program": "The DFT code and BoltzTraP2 26.3.1", "known_error": "We have no test on magnets or on bands as narrow as its electrons' and holes', whose masses depend strongly on the functional, and whose real carriers often hop as small polarons."}, "notes": ["A carrier's mass is the harmonic mean over directions.", "The distance to the next band is the least at one k-point, among the states within 0.1 eV of the edge.", "The masses are averaged over magnetic domains.", "The moments are held in their order, which a real crystal may have lost at 300 K. Another order, even of nearly the same energy, can halve or double a heavy mass.", "Values are capped at 50 mₑ. A heavier mass is only rough, and the interpolation's noise can make it far too light.", "The remaining notes are on the crystal's structure and ground state.", "Without a U, the gap in r²SCAN+rVV10 of a compound with moments on an open d shell can be several times too narrow.", "r²SCAN+rVV10 can choose the wrong magnetic order, or give one to a crystal that really has none."], "caution": "Some of these results are doubtful; see the notes after them.", "structure": {"cell": {"a": 18.907, "b": 6.727, "c": 13.49, "beta": 131.52}, "sites": [["Cu", "2a", 0, 0, 0], ["Au", "4i", 0.3, 0, 0.4861], ["C", "4i", 0.0144, 0, 0.6609], ["C", "4i", 0.1128, 0, 0.7243], ["C", "4i", 0.1745, 0, 0.302], ["C", "4i", 0.1989, 0, 0.0325], ["C", "4i", 0.2959, 0, 0.0904], ["C", "4i", 0.4246, 0, 0.668], ["C", "8j", 0.0809, 0.3972, 0.0711], ["N", "4g", 0, 0.2964, 0], ["N", "4i", 0.1036, 0, 0.1939], ["N", "4i", 0.121, 0, 0.9854], ["N", "4i", 0.1919, 0, 0.7769], ["N", "4i", 0.4973, 0, 0.775], ["H", "4i", 0.0309, 0, 0.4465], ["H", "4i", 0.299, 0, 0.0125], ["H", "8j", 0.0011, 0.1319, 0.3092], ["H", "8j", 0.1465, 0.3156, 0.1289], ["H", "8j", 0.1682, 0.3687, 0.8476], ["Cl", "4i", 0.2292, 0, 0.5747], ["Cl", "4i", 0.3746, 0, 0.4038]], "relaxed_in": "r²SCAN+rVV10", "starting_structure": "a measured one from the Crystallography Open Database"}, "values": {"electron_mass_mₑ": "over 50", "electron_masses_by_direction_mₑ": {"at 2° from the normal to the ab plane": "over 50", "along b": "over 50", "at 2° from a": "over 50"}, "electron_density_of_states_mass_mₑ": 14, "effective_density_of_conduction_states_at_300_K_per_cm3": 1.3e+21, "distance_to_the_next_conduction_band_of_its_spin_eV": 0.48, "hole_mass_mₑ": 18, "hole_masses_by_direction_mₑ": {"along b": 5.9, "at 5° from the normal to the bc plane": "over 50", "at 5° from c": "over 50"}, "hole_density_of_states_mass_mₑ": 11, "effective_density_of_valence_states_at_300_K_per_cm3": 9.7e+20, "distance_to_the_next_valence_band_of_its_spin_eV": 0.02}, "ground_state": {"method": "r²SCAN+rVV10", "program": "dft", "energy_above_hull_meV_per_atom": 392, "magnetic_order": "antiferromagnetic"}, "notes_on_the_results": {"notes": ["Electrons: 240 mₑ at 2° from the normal to the ab plane, 1800 along b and 2500 at 2° from a, with a harmonic mean of 590. Their density-of-states mass, with all bands and valleys, is 13.6 mₑ. At the edge's own wavevector, the next band of its spin lies 0.53 eV higher. Among the states within 0.1 eV of the edge, that vertical distance falls to about 0.48 eV.", "Holes: 5.92 mₑ along b, 670 at 5° from the normal to the bc plane and over 8500 at 5° from c, with a harmonic mean of 17.6. Their density-of-states mass, with all bands and valleys, is 11.5 mₑ. At the edge's own wavevector, the next band of its spin lies 0.16 eV lower. Among the states within 0.1 eV of the edge, that vertical distance falls to about 0.02 eV.", "The gap of these bands, 1.92 eV, is well under HSE06's, 4.00, but HSE06 can overstate the gaps of such compounds, so either may be the nearer.", "The magnetic cell is twice as large as the crystal's primitive cell. That folds the bands, so the next band can be the same one, brought from another wavevector."]}, "run_times": {"this_property": ["r²SCAN+rVV10 single point with band energies, 9 runs (98 atoms, 36 k-points, spin-polarised): from 59 s (bands at 1 k-point) to 6.8 min (bands at 183 k-points) on 16 vCPUs (AMD EPYC), summing to 37 min.", "BoltzTraP2, band interpolation and Boltzmann transport (98 atoms, 8 bands, 433 irreducible k-points): 4 s on 4 vCPUs (Intel Xeon).", "Together these used 9.9 vCPU-hours."]}}